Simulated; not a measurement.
{"formula": "LuFe2", "space_group": "Fd-3m", "property": "relaxed structure and ground state", "method": {"name": "LAK", "program": "VASP 6.6.1", "in_general": "The crystal is relaxed with density functional theory in VASP, a plane-wave PAW code, using LAK, a meta-GGA functional, with spin. DFT starts from a learned potential's guess (PET-MAD or PET-OMat) where that lies near the starting structure, and from the starting structure too where the guess goes far. A few collinear magnetic orders are tried wherever a moment survives, and the relaxation keeps the starting symmetry unless such an order lowers it. All this is at 0 K, for perfectly ordered crystals, without zero-point energy, spin–orbit coupling, a Hubbard U or long-range dispersion forces. VASP gives the energies, forces and stresses, and our own optimiser moves the atoms and the cell, with the stress corrected for the finite cutoff."}, "values": {"volume_Å3_per_atom": 17.2, "density_g_per_cm3": 9.23, "formation_energy_eV_per_atom": 0.018, "band_gap_eV": 0.0, "magnetic_order": "ferrimagnetic", "net_spin_moment_μB_per_formula_unit": 3.9, "largest_atomic_spin_moment_μB": 2.87}, "structure": {"origin_choice": 2, "cell": {"a": 7.445}, "sites": [["Lu", "8a", 0.125, 0.125, 0.125], ["Fe", "16d", 0.5, 0.5, 0.5]], "relaxed_in": "LAK", "starting_structure": "a calculated one from the Materials Project", "before_relaxation": {"space_group": "Fd-3m", "origin_choice": 2, "cell": {"a": 7.204}, "sites": [["Lu", "8a", 0.125, 0.125, 0.125], ["Fe", "16d", 0.5, 0.5, 0.5]]}}, "notes_on_the_results": {"notes": ["Relaxed LuFe₂: space group Fd-3m, 6 atoms in the primitive cell, 17.20 Å³ per atom, 9.23 g/cm³", "Neighbours: Lu has 12 Fe at 3.09 Å and 4 Lu at 3.22 Å. Fe has 6 Fe at 2.63 Å and 6 Lu at 3.09 Å [icosahedron].", "Formation energy: 0.018 eV per atom, from hcp Lu (space group P6_3/mmc, ferromagnetic in LAK, unlike the real metal) and ferromagnetic bcc Fe (space group Im-3m).", "Magnetism: ferrimagnetic, with a net moment of 3.90 μB per formula unit (μ₀M = 0.882 T). The moments within atomic spheres, whose radii are about 0.4 of each atom's shortest bond and so grow with it, are Lu −0.57, Fe 2.87 μB.", "This is the lowest state found from seven collinear starts. On the structure relaxed from parallel spins, rougher runs with fewer k-points give the states these energies in meV per Fe, by the share of Fe–Fe pairs that are opposed: parallel on Fe with Lu opposed, 0; 1/4 at 2.64 Å and half at 4.56 Å, +150; 1/3 at 2.64 Å and 2/3 at 4.56 Å, +204; 2/3 at 2.64 Å and 1/3 at 4.56 Å, +371. With each relaxed and with the full k-points, the best other state whose large spins aren't parallel lies 113 meV per Fe higher. The list leaves out further states, from +420 up.", "Band gap (LAK): none, so it is a metal. The density of states at the Fermi level, averaged over about 0.1 eV, is 0.93 per eV per atom. Its spin polarisation is 68%, in favour of the minority spin."]}, "run_times": {"this_calculation": ["VASP, LAK single point, 9 runs: from 2.5 min (6 atoms, 4×4×4 k-mesh, spin-polarised, light settings) to 45 min (12 atoms, 108 k-points, spin-polarised, light settings) on 4 vCPUs, summing to 2.5 h.", "VASP, LAK single point (12 atoms, 256 k-points, spin-polarised): 26 min on 16 vCPUs (Intel Xeon).", "The learned potential PET-OMat, finite-difference Hessian to precondition DFT's relaxation, 5 runs: from 8 s (12 atoms) to 13 s (6 atoms) on 4 vCPUs, summing to 49 s.", "VASP, LAK relaxation, 4 runs (spin-polarised): from 12 min (6 atoms, 6×6×6 k-mesh, 5 steps) to 2.3 h (12 atoms, 96 k-points, 6 steps) on 16 vCPUs, summing to 4.2 h.", "VASP, LAK relaxation (12 atoms, 256 k-points, spin-polarised, 11 steps): 2.9 h on 32 vCPUs (Intel Xeon).", "VASP, LAK single point with band energies (6 atoms, 432 k-points, bands at 45 k-points, spin-polarised): 6.0 min on 16 vCPUs (Intel Xeon).", "Together these used 177 vCPU-hours."]}}